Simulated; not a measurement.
{"formula": "Sc6Sb3TeSe2", "space_group": "C2/m", "property": "relaxed structure and formation energy", "method": {"name": "r²SCAN", "program": "dft", "known_error": "On compounds other than oxides and halides in our tests, it missed measured formation enthalpies by 0.06 eV per atom and volumes by 1.6% on average. Its competing phases and elements may have used any of our builds. Put on one zero, their energies agreed within 0.13 meV per atom in nine of ten, but about one magnetic run in fifty ended in another state."}, "notes": ["A learned potential took the relaxation's first steps, and DFT finished it. No distortion of lower symmetry was looked for, except any that an order of spins or orbitals brings, so the crystal may be unstable against one.", "The values with spin–orbit coupling rest on a further run, with no atom moved. All the others leave it out.", "The hull is built from a list of measured and predicted phases of these elements, in the same method. Most of those were relaxed by a learned potential and then loosely by DFT, which in a few left the potential's cell as it was.", "In our tests the cohesive energies of 22 transition metals missed by 0.4 eV per atom on average, and a compound carries its elements' errors in proportion.", "The states at the Fermi level are averaged over about 0.1 eV.", "A label such as Sc1 counts that element's sites, in the structure's order.", "Our list of phases has no other structure of this formula, so none was compared."], "values": {"formation_energy_eV_per_atom": -1.373, "energy_above_hull_meV_per_atom": 46, "cohesive_energy_eV_per_atom": 4.63, "band_gap_eV": 0.0, "states_at_fermi_level_per_eV_per_atom": 0.49, "unenhanced_sommerfeld_coefficient_mJ_per_K2_per_mol_of_atoms": 1.16, "density_g_per_cm3": 5.36, "volume_Å3_per_atom": 23.75, "magnetic_order": "none", "formation_energy_with_spin_orbit_eV_per_atom": -1.371, "band_gap_with_spin_orbit_eV": 0.0, "states_at_fermi_level_with_spin_orbit_per_eV_per_atom": 0.49, "dimensions_of_bonding": 3, "is_polar": false, "nearest_neighbours_Å": {"Sc–Se": 2.8, "Sc–Sb": 2.83, "Sc–Te": 2.93}, "neighbours": {"Sc1": "2 Se at 2.80 Å, 3 Sb (1 at 2.83 and 2 at 2.91 Å) and 1 Te at 2.93 Å", "Sc2": "2 Se at 2.81 and 2.83 Å, 3 Sb (1 at 2.85, 1 at 2.92 and 1 at 2.93 Å) and 1 Te at 2.96 Å", "Sb1": "6 Sc (2 at 2.83 and 4 at 2.92 Å) [octahedron, angles 87 to 93°]", "Sb2": "6 Sc (2 at 2.85, 2 at 2.91 and 2 at 2.93 Å) [octahedron, angles 87 to 96°]", "Te": "6 Sc (2 at 2.93 and 4 at 2.96 Å) [TeSc₆ octahedron]", "Se": "6 Sc (2 at 2.80, 2 at 2.81 and 2 at 2.83 Å) [SeSc₆ octahedron, angles 86 to 94°]"}, "shortest_distances_of_other_pairs_Å": {"Sc–Sc": 3.82, "Sb–Sb": 3.89}, "lowest_mixture_of_other_formulas": [{"formula": "Sc2SbSe", "space_group": "Pnma", "share_of_atoms": 0.667, "formation_energy_eV_per_atom": -1.494, "structure_is_by_analogy": true}, {"formula": "Sc2SbTe", "space_group": "P6_3/mmc", "share_of_atoms": 0.333, "formation_energy_eV_per_atom": -1.27, "structure_is_by_analogy": true}], "energy_above_that_mixture_meV_per_atom": 46}, "structure": {"cell": {"a": 7.051, "b": 12.17, "c": 7.047, "beta": 109.5}, "sites": [["Sc", "4i", 0.2299, 0, 0.7389], ["Sc", "8j", 0.2428, 0.1744, 0.2513], ["Sb", "2a", 0, 0, 0], ["Sb", "4g", 0, 0.3402, 0], ["Te", "2d", 0, 0.5, 0.5], ["Se", "4h", 0, 0.1683, 0.5]], "relaxed_in": "r²SCAN", "before_relaxation": {"source": "a calculated one from the Alexandria database", "space_group": "C2/m", "cell": {"a": 7.063, "b": 12.175, "c": 7.057, "beta": 109.45}, "sites": [["Sc", "4i", 0.2262, 0, 0.7342], ["Sc", "8j", 0.242, 0.1752, 0.2523], ["Sb", "2a", 0, 0, 0], ["Sb", "4g", 0, 0.3419, 0], ["Te", "2d", 0, 0.5, 0.5], ["Se", "4h", 0, 0.1692, 0.5]]}}, "notes_on_the_results": {"notes": ["Through its 1 Te and 2 Se, each Sc shares edges with 3 Sc, and corners with 9 Sc (Sc–Se/Te–Sc 90 to 180°). That count leaves out Sb.", "The formation energy is relative to hcp Sc (ferromagnetic in r²SCAN, unlike the real metal; the moments lower that metal by about 40 meV per Sc atom), rhombohedral Sb, trigonal Te and trigonal Se.", "No lower state came from starting with parallel or opposed spins."]}, "run_times": {"relaxation_and_ground_state": ["The learned potential PET-MAD, first guess at the structure, which DFT may not use (12 atoms): 16 s on 4 vCPUs (AMD EPYC).", "r²SCAN single point, 3 runs (12 atoms): from 16 s (32 k-points, spin-polarised) to 17 s (150 k-points, light settings) on 4 vCPUs (AMD EPYC), summing to 50 s.", "r²SCAN single point, 9 runs: from 12 s (12 atoms, 5×5×5 k-mesh, spin-polarised, light settings) to 23 s (24 atoms, 75 k-points, spin-polarised, light settings) on 16 vCPUs (AMD EPYC), summing to 2.4 min.", "r²SCAN relaxation (12 atoms, 135 k-points, 4 steps): 20 s on 16 vCPUs (AMD EPYC).", "r²SCAN single point with band energies (12 atoms, 180 k-points, bands at 230 k-points): 20 s on 16 vCPUs (AMD EPYC).", "r²SCAN single point with density of states (12 atoms, 4×4×4 k-mesh, 8×8×8 k-mesh for the density of states): 12 s on 16 vCPUs (AMD EPYC).", "r²SCAN+SOC single point with density of states (12 atoms, 4×4×4 k-mesh, 8×8×8 k-mesh for the density of states): 54 s on 16 vCPUs (AMD EPYC).", "Together these used 70 vCPU-minutes."]}}